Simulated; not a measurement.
{"formula": "Hf2Zn", "space_group": "I4/mcm", "property": "optical response and colour of a metal", "method": {"name": "r²SCAN", "program": "dft", "known_error": "In our tests on 21 metals, its reflectance near 633 nm missed the measured one by 4 percentage points in the median, but by 19 to 28 in copper, TiN and AuAl₂, and in an earlier test by 38 in VN."}, "notes": ["The spectrum is that of independent particles, without local fields or spin–orbit coupling. The free electrons' damping isn't calculated, but taken as 0.1 eV. The transitions between bands are smeared by 0.1 eV, and their lifetimes, which would smooth peaks and dips, are left out.", "A reflectance is a flat surface's at normal incidence, and the colour is that of its mirror reflection in daylight. They and ε are means over polarisations. The film is free-standing and has that mean ε, and the sunlight is AM1.5G. The sphere is far smaller than the wavelength, and a value for a range is a mean over photon energy.", "The lowest plasmon is taken as the first energy at which ε₁ rises through zero with an ε₂ under 2, or under 5 if that zero is sharp. The strongest peak of energy loss can lie far higher. Over 8 eV ε₁ often grazes zero, so the plasmon can be many eV wide, and another zero could have counted. Its energy hasn't been tested against measurement."], "caution": "The crystal's structure or ground state is in some doubt; see the notes after the results.", "values": {"unscreened_plasma_energy_of_free_electrons_eV": 3.18, "least_unscreened_plasma_energy_over_polarisations_eV": 2.92, "polarisation_of_plasmon_and_onset": "along c", "lowest_plasmon_eV": 16.74, "interband_onset_eV": null, "reflectance_percent": {"450 nm": 57, "550 nm": 57, "633 nm": 56, "650 nm": 57}, "permittivity_at_633_nm": {"ε1": -1.9, "ε2": 22}, "interband_ε2": {"0.5 eV": 70, "0.75 eV": 58, "1 eV": 46, "1.25 eV": 34, "1.5 eV": 32, "2 eV": 22, "3 eV": 13, "5 eV": 5.4}, "plasmonic_quality_−ε1/ε2_at_633_nm": 0.09, "colour_CIELAB": {"L*": 80, "a*": 1, "b*": 1, "C*": 1}, "sunlight_absorbed_by_an_opaque_piece_percent": 39, "daylight_through_a_10_nm_film_percent": 21, "width_of_hyperbolic_range_eV": 0.0, "absorption_of_a_small_sphere_in_water_um2_per_um3": {"400 to 700 nm": 15, "700 to 1350 nm": 4.4}, "mean_interband_ε2_from_800_to_2500_nm": 46}, "structure": {"cell": {"a": 6.921, "c": 4.817}, "sites": [["Hf", "8h", 0.1505, 0.6505, 0], ["Zn", "4a", 0, 0, 0.25]], "relaxed_in": "r²SCAN", "starting_structure": "a calculated one from the Alexandria database"}, "ground_state": {"method": "r²SCAN", "program": "dft", "energy_above_hull_meV_per_atom": 45, "magnetic_order": "none"}, "notes_on_the_results": {"notes": ["The free electrons' plasma energy is 3.18 eV (2.9 across c and 3.6 along c). The plasmon is given for light polarised along c, where the crystal conducts best. That polarisation's ε₁ first rises through zero at 7.53 eV, but with an ε₂ of 2.9 that is too damped to count as a plasmon. With such a loss a zero counts only if its width is under a fifth of its energy, and this one's width is 5.38 eV. The lowest zero that is sharp, or has little loss, is the plasmon at 16.74 eV.", "For light polarised along c, the ε₂ of the transitions between bands is already over 1 at 0.3 eV, the lowest energy that is looked at, so no onset is given. A clear window, in which it stays under 1 just above the plasmon, is looked for only where the plasmon lies under 5 eV.", "At 633 nm, depending on the polarisation, it reflects 54% across c and 61% along c, a contrast of 7 points.", "Between 0.5 and 5 eV, a small sphere of it in water absorbs with its most prominent peak at 4.95 eV, where its cross-section for each volume is 88 μm² per μm³ and ε is −3.4 + 3.8i for the polarisation that absorbs most. The sphere's plasmon needs ε₁ near −3.5 and a small ε₂.", "From 4.88 eV to 6.25 eV, ε₁ is negative for one polarisation and positive for another, and that is the widest of several such stretches. But to count as hyperbolic it has to be larger in size than ε₂ in both, and no such range is 0.05 eV wide. Within that stretch it comes nearest at 5.36 eV, where ε is 1.5 + 6.7i across c and −1.3 + 5.0i along c.", "The remaining notes are on the crystal's structure and ground state.", "The crystal lies 45 meV per atom above another structure of this formula, one from the Materials Project in space group I4/mmm."]}, "run_times": {"this_property": ["r²SCAN single point with independent-particle optics (6 atoms, 500 k-points, 250-point k-mesh for the optics, 119 bands, k·p interpolation between the k-points): 1.7 min on 4 vCPUs (Intel Xeon)."]}}